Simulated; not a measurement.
{"formula": "Sr6MgAu", "space_group": "Amm2", "property": "electric field gradients and quadrupole couplings", "method": {"name": "r²SCAN", "program": "dft", "known_error": "These runs use the DFT code's usual PAW data, as the ground state did."}, "notes": ["The gradients are for atoms at rest. Vzz is the tensor's principal value of largest size. A coupling is the size of eQVzz/h, for the isotope's tabulated quadrupole moment Q (Stone, IAEA, INDC(NDS)-0833, 2021). A site's number counts its element's sites in the structure's order.", "Spin–orbit coupling is left out, which can move the gradients at and beside Au. In our tests it moved some heavy elements' by next to nothing, and Bi's in Bi₂Se₃ by over half.", "The gradients are those of the magnetic state, whose order, uneven filling of the orbitals or slight distortion can give a site a gradient or an asymmetry that the structure's symmetry forbids. Where it makes a site's atoms differ, the largest is given. An NQR line leaves out the hyperfine field of that order, which would split it.", "The remaining notes are on the crystal's structure and ground state.", "r²SCAN can give a metal moments that are too large, or that the real one lacks, and can choose the wrong order."], "caution": "Some of these results are doubtful; see the notes after them.", "structure": {"cell": {"a": 4.397, "b": 12.142, "c": 13.872}, "sites": [["Sr", "2a", 0, 0, 0], ["Sr", "2b", 0.5, 0, 0.2564], ["Sr", "4d", 0, 0.1653, 0.7213], ["Sr", "4e", 0.5, 0.2226, 0.4773], ["Mg", "2a", 0, 0, 0.4893], ["Au", "2b", 0.5, 0, 0.6088]], "relaxed_in": "r²SCAN", "starting_structure": "a calculated one from the Alexandria database"}, "values": {"sites": {"Sr1": {"Vzz_1e21_V_per_m2": -0.66, "asymmetry": 0.92, "isotope": "87Sr", "quadrupole_coupling_size_MHz": 4.88, "highest_NQR_line_MHz": 0.754}, "Sr2": {"Vzz_1e21_V_per_m2": -0.71, "asymmetry": 0.63, "isotope": "87Sr", "quadrupole_coupling_size_MHz": 5.23, "highest_NQR_line_MHz": 0.844}, "Sr3": {"Vzz_1e21_V_per_m2": 3.55, "asymmetry": 0.48, "isotope": "87Sr", "quadrupole_coupling_size_MHz": 26.2, "highest_NQR_line_MHz": 4.28}, "Sr4": {"Vzz_1e21_V_per_m2": 2.4, "asymmetry": 0.65, "isotope": "87Sr", "quadrupole_coupling_size_MHz": 17.7, "highest_NQR_line_MHz": 2.85}, "Mg": {"Vzz_1e21_V_per_m2": 1.29, "asymmetry": 0.2, "isotope": "25Mg", "quadrupole_coupling_size_MHz": 6.2, "highest_NQR_line_MHz": 1.84}, "Au": {"Vzz_1e21_V_per_m2": 11.8, "asymmetry": 0.0, "Vzz_axis": "along b", "isotope": "197Au", "quadrupole_coupling_size_MHz": 156, "highest_NQR_line_MHz": 78.0}}}, "ground_state": {"method": "r²SCAN", "program": "dft", "energy_above_hull_meV_per_atom": null, "magnetic_order": "ferromagnetic", "kind_of_order_is_decided_in_this_method": false}, "notes_on_the_results": {"notes": ["The gradient at Au is less sure than the known error says. Those of linear gold(I) were 11 to 38% too small, and those of square-planar gold(III) up to 1.9 mm/s off, most of all where the measured one is near zero.", "At Sr1, Sr2, Sr3, Sr4 and Mg, a coarser mesh of k-points may change the gradient by up to a quarter, or by 0.04 × 10²¹ V/m² where it is small.", "Where the asymmetry is near 1, Vzz's sign and axis say little.", "The remaining notes are on the crystal's structure and ground state.", "The magnetic order is undecided, since no order with opposed spins was tried.", "We don't give the energy above the hull, which is in doubt."]}, "run_times": {"this_property": ["r²SCAN single point with electric field gradients (8 atoms, 1,078 k-points, spin-polarised): 8.9 min on 16 vCPUs (Intel Xeon).", "r²SCAN single point with electric field gradients on a coarser k-mesh as a check (8 atoms, 528 k-points, spin-polarised): 21 min on 4 vCPUs (Intel Xeon).", "Together these used 3.8 vCPU-hours."]}}